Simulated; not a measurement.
{"formula": "YScPtAg", "space_group": "P4mm", "property": "optical response and colour of a metal", "method": {"name": "r²SCAN", "program": "dft", "known_error": "In our tests on 21 metals, its reflectance near 633 nm missed the measured one by 4 percentage points in the median, but by 19 to 28 in copper, TiN and AuAl₂, and in an earlier test by 38 in VN."}, "notes": ["The spectrum is that of independent particles, without local fields or spin–orbit coupling. The free electrons' damping isn't calculated, but taken as 0.1 eV. The transitions between bands are smeared by 0.1 eV, and their lifetimes, which would smooth peaks and dips, are left out.", "A reflectance is a flat surface's at normal incidence, and the colour is that of its mirror reflection in daylight. They and ε are means over polarisations. The film is free-standing and has that mean ε, and the sunlight is AM1.5G. The sphere is far smaller than the wavelength, and a value for a range is a mean over photon energy. The dip is the lowest clear local minimum from 390 to 750 nm, and its place is only rough.", "r²SCAN puts the filled d bands of Ag too high, so any transitions from them begin too low, in a true metal by some tenths of an eV.", "The lowest plasmon is taken as the first energy at which ε₁ rises through zero with an ε₂ under 2, or under 5 if that zero is sharp. The strongest peak of energy loss can lie far higher. Over 8 eV ε₁ often grazes zero, so the plasmon can be many eV wide, and another zero could have counted. Its energy hasn't been tested against measurement."], "structure": {"cell": {"a": 3.428, "c": 7.007}, "sites": [["Y", "1a", 0, 0, 0], ["Sc", "1a", 0, 0, 0.4689], ["Pt", "1b", 0.5, 0.5, 0.2597], ["Ag", "1b", 0.5, 0.5, 0.7084]], "relaxed_in": "r²SCAN", "starting_structure": "a calculated one from the Alexandria database"}, "values": {"unscreened_plasma_energy_of_free_electrons_eV": 5.56, "least_unscreened_plasma_energy_over_polarisations_eV": 5.13, "polarisation_of_plasmon_and_onset": "across c", "lowest_plasmon_eV": 11.86, "interband_onset_eV": null, "reflectance_percent": {"450 nm": 27, "550 nm": 47, "633 nm": 56, "650 nm": 56}, "permittivity_at_633_nm": {"ε1": -5.0, "ε2": 9.1}, "dip_in_reflectance": {"wavelength_nm": 410, "reflectance_percent": 24}, "interband_ε2": {"0.5 eV": 47, "0.75 eV": 22, "1 eV": 13, "1.25 eV": 10, "1.5 eV": 9.7, "2 eV": 8.2, "3 eV": 5.0, "5 eV": 10}, "plasmonic_quality_−ε1/ε2_at_633_nm": 0.55, "colour_CIELAB": {"L*": 74, "a*": 1, "b*": 23, "C*": 23}, "sunlight_absorbed_by_an_opaque_piece_percent": 40, "daylight_through_a_10_nm_film_percent": 50, "width_of_hyperbolic_range_eV": 0.0, "absorption_of_a_small_sphere_in_water_um2_per_um3": {"400 to 700 nm": 31, "700 to 1350 nm": 8.0}, "mean_interband_ε2_from_800_to_2500_nm": 18}, "ground_state": {"method": "r²SCAN", "program": "dft", "energy_above_hull_meV_per_atom": 56, "magnetic_order": "none"}, "notes_on_the_results": {"notes": ["The free electrons' plasma energy is 5.56 eV (5.8 across c and 5.1 along c). The plasmon is given for light polarised across c, where the crystal conducts best. That polarisation's ε₁ first rises through zero at 2.64 eV, but with an ε₂ of 5.0 that is too damped to count as a plasmon. With such a loss a zero counts only if its width is under a fifth of its energy, and this one's width is 1.23 eV. The lowest zero that is sharp, or has little loss, is the plasmon at 11.86 eV.", "Up to 8 eV, the mean ε₂ of the transitions between bands has a local peak of 11 at 5.2 eV. For light polarised across c, the ε₂ of the transitions between bands is already over 1 at 0.3 eV, the lowest energy that is looked at, so no onset is given. A clear window, in which it stays under 1 just above the plasmon, is looked for only where the plasmon lies under 5 eV.", "Between 0.5 and 5 eV, a small sphere of it in water absorbs with its most prominent peak at 2.46 eV, where its cross-section for each volume is 40 μm² per μm³ and ε is −1.4 + 5.6i for the polarisation that absorbs most. The sphere's plasmon needs ε₁ near −3.5 and a small ε₂.", "From 5.21 eV to 5.32 eV, ε₁ is negative for one polarisation and positive for another. But to count as hyperbolic it has to be larger in size than ε₂ in both, and no such range is 0.05 eV wide. Within that stretch it comes nearest at 5.25 eV, where ε is 0.87 + 10i across c and −0.92 + 12i along c."]}, "run_times": {"this_property": ["r²SCAN single point with independent-particle optics (4 atoms, 726 k-points, 363-point k-mesh for the optics, 72 bands, k·p interpolation between the k-points): 40 s on 4 vCPUs (AMD EPYC)."]}}